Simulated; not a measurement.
{"formula": "TiVMoGa", "space_group": "F-43m", "property": "band gap", "method": {"name": "HSE06, without phonons or spin–orbit coupling", "program": "dft", "known_error": "In our tests HSE06 closed several narrow gaps, of up to 0.3 eV, and an optical one of 0.75 eV. A zero can also be false where the real crystal has a lower symmetry."}, "notes": ["The remaining notes are on the crystal's structure and ground state.", "r²SCAN can give a metal moments that are too large, or that the real one lacks, and can choose the wrong order."], "structure": {"cell": {"a": 6.194}, "sites": [["Ti", "4a", 0, 0, 0], ["V", "4b", 0.5, 0.5, 0.5], ["Mo", "4c", 0.25, 0.25, 0.25], ["Ga", "4d", 0.75, 0.75, 0.75]], "relaxed_in": "r²SCAN", "starting_structure": "a calculated one from the Alexandria database"}, "values": {"band_gap_eV": 0.0}, "ground_state": {"method": "r²SCAN", "program": "dft", "energy_above_hull_meV_per_atom": 62, "band_gap_eV": 0.0, "magnetic_order": "ferrimagnetic"}, "notes_on_the_results": {"notes": ["Neither spin has a gap at the Fermi level in HSE06."]}, "run_times": {"this_property": ["HSE06 single point with band energies (4 atoms, 6×6×6 k-mesh, bands at 3 k-points, spin-polarised): 20 s on 16 vCPUs (AMD EPYC).", "HSE06 single point (4 atoms, 6×6×6 k-mesh, spin-polarised): 13 s on 16 vCPUs (AMD EPYC).", "Together these used 8.8 vCPU-minutes."]}}